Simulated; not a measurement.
{"formula": "TiTeSe", "space_group": "P3m1", "property": "electric field gradients and quadrupole couplings", "method": {"name": "r²SCAN+rVV10", "program": "dft", "known_error": "In our tests on 74 crystals, 83 quadrupole couplings of various elements lay typically 10% from the measured ones, and within 25% four times in five, though small ones can be far off."}, "notes": ["The gradients are for atoms at rest. Vzz is the tensor's principal value of largest size. A coupling is the size of eQVzz/h, for the isotope's tabulated quadrupole moment Q (Stone, IAEA, INDC(NDS)-0833, 2021).", "Spin–orbit coupling is left out, which can move the gradients at and beside Te. In our tests it moved some heavy elements' by next to nothing, and Bi's in Bi₂Se₃ by over half."], "caution": "Some of these results are doubtful; see the notes after them.", "values": {"sites": {"Ti": {"Vzz_1e21_V_per_m2": -2.18, "asymmetry": 0.0, "Vzz_axis": "along c", "isotope": "49Ti", "quadrupole_coupling_size_MHz": 13.0, "highest_NQR_line_MHz": 2.79}, "Te": {"Vzz_1e21_V_per_m2": -18.2, "asymmetry": 0.0}, "Se": {"Vzz_1e21_V_per_m2": 0.11, "asymmetry": 0.0}}}, "structure": {"cell": {"a": 3.654, "c": 6.431}, "sites": [["Ti", "1a", 0, 0, 0], ["Te", "1b", "1/3", "2/3", 0.2827], ["Se", "1c", "2/3", "1/3", 0.7821]], "relaxed_in": "r²SCAN+rVV10", "starting_structure": "a calculated one from the Materials Project"}, "ground_state": {"method": "r²SCAN+rVV10", "program": "dft", "energy_above_hull_meV_per_atom": 0, "magnetic_order": "none"}, "notes_on_the_results": {"notes": ["At Te and Se, a coarser mesh of k-points may change the gradient by up to a quarter, or by 0.04 × 10²¹ V/m² where it is small."]}, "run_times": {"this_property": ["r²SCAN+rVV10 single point with electric field gradients, 2 runs (3 atoms): 14 s (6,292 k-points) and 23 s (17,298 k-points) on 16 vCPUs (AMD EPYC)."]}}